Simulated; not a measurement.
{"title": "HCl breaking the Si–Si back bond of (*Si)(*SiH)₂SiH, on Si(110), with one H on each top Si atom", "sort": "cleavage of a back bond", "process": "chemical etching, by neutral molecules or atoms in a vacuum, with no ions, light or solvent", "equation": "(*Si)(*SiH)₂SiH + HCl(g) → (*SiH)₂SiHCl + *SiH", "notation": "A star marks an atom that is bound to the rest of the solid, a dot a dangling bond, and (g) one molecule or atom in the gas.", "surface": "Si(110), with one H on each top Si atom.", "molecules": ["HCl, hydrogen chloride"], "series": [{"series": "A molecule breaks one of a surface atom's bonds (the proton's relay: none; the surface: Si(110), with one H on each top Si atom; the site: 1; the bond: to *Si (a back bond); the atom's end groups: H; the atom's bonds to the solid: 3)", "what_changes": "the etchant", "here": "HCl"}, {"series": "A molecule breaks one of a surface atom's bonds (the etchant: HCl; the proton's relay: none; the surface: Si(110), with one H on each top Si atom; the site: 1; the atom's end groups: H; the atom's bonds to the solid: 3; the kind of bond: one to the solid)", "what_changes": "the bond", "here": "to *Si (a back bond)"}, {"series": "A molecule breaks one of a surface atom's bonds (the etchant: HCl; the proton's relay: none; the surface: Si(110), with one H on each top Si atom; the site: 1; the bond: to *Si (a back bond); the atom's bonds to the solid: 3)", "what_changes": "the atom's end groups", "here": "H"}, {"series": "A molecule breaks one of a surface atom's bonds (the etchant: HCl; the proton's relay: none; the atom's end groups: H; the atom's bonds to the solid: 3; the kind of bond: one to the solid)", "what_changes": "the surface and its site, and where an atom has unlike bonds the one that breaks", "here": "Si(110), with one H on each top Si atom; site 1; (*Si)(*SiH)₂SiH; bond to *Si (a back bond)"}], "method": {"slab": "The slab was cut from the bulk crystal, with 5 atomic layers and an H-capped back. The lowest layer and its H are held. For this record DFT relaxed all but the 24 held atoms of the slab's 84 (Si₆₀H₂₄), in a periodic cell of 11.53 by 10.87 Å at 90° (1.25 nm²) that is 25 Å high. The cell's sides and the held atoms' places were set beforehand, with our DFT code, another plane-wave PAW code.", "dft": "Plane-wave PAW DFT in VASP 6.6.1, with a cutoff of 500 eV, a 2×2 mesh of k-points shifted from Γ by 0.5 and 0.5 of a step, Gaussian smearing of 0.01 eV and a dipole correction. Each gas is one molecule in a box, at the same cutoff. The PAW datasets are VASP's Cl_h, H_GW and Si, whose projectors are applied in real space on slabs. Structures were converged on r²SCAN+rVV10's own forces, to 0.03 eV/Å unless a doubt says otherwise, by our optimiser, in which a learned potential only chooses the next point. Each energy is then a single point from a fresh start, with its total moment held at a whole number. Where a closed shell on a slab had orbitals that polarise easily, or a narrow gap, a start with opposed moments was tried too, and a triplet if that won, if the gap was narrow or, in r²SCAN+rVV10, if one atom had filled and empty levels close together. A molecule with a small gap was tried at other total moments. Other methods began from r²SCAN+rVV10's moments, and on a slab kept an open shell's total. The lowest state is given, and that search can miss a lower one. The values in HSE06-D3(BJ), rev-vdW-DF2 and RPBE are such single points on r²SCAN+rVV10's structures, and not those methods' own minima or saddles. RPBE has no dispersion term, so can put a state that dispersion binds, as it does a large adsorbed molecule, far too high. Short launches in RPBE start each run, seed its spins, and print the charges of r²SCAN+rVV10's orbitals, which they then hold still. Their energies and forces, of which VASP can warn, aren't used. HSE06's exact exchange is on VASP's coarser grid (PRECFOCK = Fast), which by an estimate puts about 1% of such cases off by 0.02 to 0.05 eV, or over 10% of a small value.", "search": "Paths were searched with the potential PET-MAD (PET-MAD-S 1.6, learned from r²SCAN without spin), with D3(BJ) added. From 1 choice of reacting atoms it relaxed 98 poses with the bonds half made, tried to climb from 4 of them to saddles, and drove the bonds from 10 other starts, and found 11 paths, repeats included. 3 of the lowest paths were then tried in DFT. The record gives one that runs downhill from the gas if there is one, and otherwise the lowest, preferring those without side reactions. Each saddle has a negative curvature in DFT, and was followed down on both sides. A lower path, or another reaction altogether, may exist. Any barrier between the gas and the path's start wasn't searched for in DFT. Beside those counts, a second search from 21 new starts, with another learned potential, offered DFT one further path. The lowest product was also sought by a second search, from new starts.", "clusters": "A value “on a cluster” is the slab's in HSE06-D3(BJ), plus the named method's less HSE06-D3(BJ)'s on H17ClSi7, which is cut from each structure around the reacting atoms, with H on its 13 cut bonds. A gas is its own cluster. Those runs are PySCF's, all-electron and scalar-relativistic (X2C), with density fitting and no counterpoise correction. The functionals are in x2c-TZVPPall with added diffuse functions, and the VV10 and rVV10 terms are evaluated on densities that were converged without them. CCSD(T) is on restricted Hartree–Fock orbitals in x2c-TZVPPall, with a frozen core, and without the empty natural orbitals that MP2 and HSE06 hardly fill. MP2 adds those orbitals and the step to x2c-QZVPPall with diffuse functions, without extrapolating. Whatever the cluster leaves out, such as most of a molecule's binding by dispersion, stays the hybrid's. As a test of the cut, the change from r²SCAN+rVV10 to HSE06-D3(BJ) in the barrier differs by 0.04 eV between cluster and slab, or 2% of that value. In six steps of deposition, ωB97M-V's values on a cluster lay a mean 0.07 eV (6%) from its values on the whole slab in our DFT code, mostly binding more, and 0.19 eV (25%) for one adsorption.", "zero_point_terms": "They are harmonic, from the vibrations of 12 atoms at and around the reacting bonds, with all the others held. DFT's are from central differences of 0.03 Å, which soften the turning of an X–H, so that a free H₂'s or HF's reads up to about 200i cm⁻¹. "}, "known_errors": ["Where 17 saddles from the same search were set against experiments, mostly for small molecules on silicon and metals, r²SCAN+rVV10's energy from the gas was off by 0.38 eV on average (70% of their mean size), and too low in 16. Against seven measured activation energies of eliminations from silanes, halodisilanes and germanes in the gas, r²SCAN+rVV10 with zero-point terms was off by 0.18 eV on average (8%), and missed our mark on the changes between like reactions (0.28 eV off, or about 100% of their mean size). On those molecules ωB97M-V (7%) and CCSD(T) (5%) met our marks. The highest step of one atom's removal didn't predict the measured activation energies of eight whole etches of Si and SiO₂, and missed our mark. Three of those, all by halogens or their atoms, had a stage for which no path to a stable product was found, and the other five were off by 0.8 eV on average (about 80%). These checks, and any counts of repeated searches, are from calculations in our DFT code, another code. The quickest 26 of 28 steps that were searched afresh in both codes had the same sort of outcome, though in one a search found only a part of the path. Their r²SCAN+rVV10 barriers and other energies differed by a mean 0.018 eV (under 2%), and by at most 0.05 eV but for two reaction energies (0.13 and 0.28 eV), whose searches probably found different products. The other 2 weren't compared.", "In a random 44 steps with a whole barrier, a harder search from another seed moved that by a mean 0.04 eV (3%), and lowered no highest saddle by over 0.05 eV, but in two it found only a barrier 0.3 or 0.5 eV (5 or 48%) higher. Of eight with a partial or stray path, it lowered one by 1.05 eV (75% of those barriers' mean). Of 11 with no barrier, it gave a saddle in one. ", "Energies are electronic ones, extrapolated to no smearing, with no zero-point, thermal or entropy terms and no spin–orbit coupling. They hold for this slab and coverage, and the slab's size wasn't varied for this case."], "reacting_bonds": {"mechanism_searched": "The reacting Si atom gains Cl, and the Si atom from which it parts gains H.", "site_and_mechanism": "directly", "bonds_to_form": ["Si49–Cl85", "Si46–H86"], "bonds_to_break": ["Cl85–H86", "Si49–Si46"]}, "outcome": "One saddle was found on the path.", "values": [{"quantity": "barrier", "definition": "The energy of the saddle less that of the path's start.", "eV": {"r²SCAN+rVV10": 2.17, "CCSD(T) on a cluster": 2.49, "HSE06-D3(BJ)": 2.27, "rev-vdW-DF2": 2.03, "RPBE": 2.51, "ωB97M-V on a cluster": 2.44}, "agreement": "The slab's 3 methods with dispersion span 0.24 eV, or 11% of r²SCAN+rVV10's value.", "zero_point_term_to_add_eV": {"r²SCAN+rVV10": -0.06}}, {"quantity": "saddle's energy from the gas", "definition": "The energy of the saddle less that of the reactants apart. It's negative where the saddle lies below the gas's level.", "eV": {"r²SCAN+rVV10": 2.03, "CCSD(T) on a cluster": 2.35, "HSE06-D3(BJ)": 2.1, "rev-vdW-DF2": 1.89, "RPBE": 2.55, "ωB97M-V on a cluster": 2.31}, "agreement": "The slab's 3 methods with dispersion agree on the sign, and span 0.21 eV, or 10% of r²SCAN+rVV10's value. RPBE, without dispersion, has the same sign as r²SCAN+rVV10.", "zero_point_term_to_add_eV": {"r²SCAN+rVV10": -0.05}}, {"quantity": "reverse barrier", "definition": "The energy of the saddle less that of the path's end.", "eV": {"r²SCAN+rVV10": 2.43, "CCSD(T) on a cluster": 2.7, "HSE06-D3(BJ)": 2.42, "rev-vdW-DF2": 2.28, "RPBE": 2.53, "ωB97M-V on a cluster": 2.75}, "agreement": "The slab's 3 methods with dispersion span 0.15 eV, or 6% of r²SCAN+rVV10's value.", "zero_point_term_to_add_eV": {"r²SCAN+rVV10": -0.11}}, {"quantity": "largest rise", "definition": "Each method's own largest rise from one state to a later one, between the reactants and the products, among the states that it calculated. In r²SCAN+rVV10 it's from the path's start to the saddle.", "eV": {"r²SCAN+rVV10": 2.17, "CCSD(T) on a cluster": 2.49, "HSE06-D3(BJ)": 2.27, "rev-vdW-DF2": 2.03, "RPBE": 2.55, "ωB97M-V on a cluster": 2.44}, "agreement": "The slab's 3 methods with dispersion span 0.24 eV, or 11% of r²SCAN+rVV10's value.", "zero_point_term_to_add_eV": {"r²SCAN+rVV10": -0.06}}, {"quantity": "adsorption energy", "definition": "The energy of the path's start less that of the reactants apart. It's negative where the gas binds, before it reacts. Only places near the reacting sites were searched.", "eV": {"r²SCAN+rVV10": -0.13, "CCSD(T) on a cluster": -0.14, "HSE06-D3(BJ)": -0.17, "rev-vdW-DF2": -0.15, "RPBE": 0.03, "ωB97M-V on a cluster": -0.14}, "agreement": "The slab's 3 methods with dispersion agree on the sign, and span 0.04 eV, or 31% of r²SCAN+rVV10's value.", "zero_point_term_to_add_eV": {"r²SCAN+rVV10": 0.01}}, {"quantity": "reaction energy", "definition": "The energy of the path's end less that of the reactants apart. It's negative where the step releases energy. The product is the minimum in which this path ends, and may not be the lowest.", "eV": {"r²SCAN+rVV10": -0.4, "CCSD(T) on a cluster": -0.34, "HSE06-D3(BJ)": -0.32, "rev-vdW-DF2": -0.39, "RPBE": 0.01, "ωB97M-V on a cluster": -0.45}, "agreement": "The slab's 3 methods with dispersion agree on the sign, and span 0.08 eV, or 20% of r²SCAN+rVV10's value.", "zero_point_term_to_add_eV": {"r²SCAN+rVV10": 0.06}}], "rate_constants": {"about": "log₁₀ of rates in s⁻¹ over one saddle at one site, by harmonic transition-state theory. Each takes its method's energies, and r²SCAN+rVV10's quantum vibrations of the atoms that the zero-point terms cover, with those under 50 cm⁻¹ raised to that. The spread is that of the methods with dispersion. It isn't the whole error, since tunnelling, other paths, anharmonic motion and the other atoms' entropy are left out. None is given where a barrier is too low for the theory, or from a molecule that the method binds by under 3kT. They haven't been checked against measurements, and aren't rates of growth or etching.", "tables": [{"of": "From the gas over the saddle. It's for a free site and an ideal gas at 1 Torr, and holds while adsorbed molecules mostly desorb again. None is given where they would mostly fill the site.", "rates": [{"celsius": 25, "log10_per_second": {"r²SCAN+rVV10": -30.7, "CCSD(T) on a cluster": -36.2, "HSE06-D3(BJ)": -31.9, "rev-vdW-DF2": -28.2, "RPBE": -39.4, "ωB97M-V on a cluster": -35.3}, "spread_in_decades": 8.0}, {"celsius": 250, "log10_per_second": {"r²SCAN+rVV10": -16.2, "CCSD(T) on a cluster": -19.3, "HSE06-D3(BJ)": -16.9, "rev-vdW-DF2": -14.8, "RPBE": -21.1, "ωB97M-V on a cluster": -18.8}, "spread_in_decades": 4.5}, {"celsius": 600, "log10_per_second": {"r²SCAN+rVV10": -8.3, "CCSD(T) on a cluster": -10.2, "HSE06-D3(BJ)": -8.7, "rev-vdW-DF2": -7.5, "RPBE": -11.3, "ωB97M-V on a cluster": -9.9}, "spread_in_decades": 2.7}]}, {"of": "From the path's start over the saddle. The molecule can desorb instead, so this doesn't rank gases by how readily they react.", "rates": [{"celsius": 25, "log10_per_second": {"r²SCAN+rVV10": -24.0, "CCSD(T) on a cluster": -29.5, "HSE06-D3(BJ)": -25.7, "rev-vdW-DF2": -21.7, "RPBE": null, "ωB97M-V on a cluster": -28.6}, "spread_in_decades": 7.8}, {"celsius": 250, "log10_per_second": {"r²SCAN+rVV10": null, "CCSD(T) on a cluster": null, "HSE06-D3(BJ)": -9.8, "rev-vdW-DF2": null, "RPBE": null, "ωB97M-V on a cluster": null}}]}, {"of": "Backwards from the path's end over the saddle.", "rates": [{"celsius": 25, "log10_per_second": {"r²SCAN+rVV10": -26.8, "CCSD(T) on a cluster": -31.3, "HSE06-D3(BJ)": -26.6, "rev-vdW-DF2": -24.2, "RPBE": -28.5, "ωB97M-V on a cluster": -32.2}, "spread_in_decades": 8.0}, {"celsius": 250, "log10_per_second": {"r²SCAN+rVV10": -9.7, "CCSD(T) on a cluster": -12.2, "HSE06-D3(BJ)": -9.6, "rev-vdW-DF2": -8.2, "RPBE": -10.6, "ωB97M-V on a cluster": -12.7}, "spread_in_decades": 4.5}, {"celsius": 600, "log10_per_second": {"r²SCAN+rVV10": -0.5, "CCSD(T) on a cluster": -2.0, "HSE06-D3(BJ)": -0.5, "rev-vdW-DF2": 0.4, "RPBE": -1.1, "ωB97M-V on a cluster": -2.3}, "spread_in_decades": 2.7}]}]}, "notes": ["A separate search over sites and conformers found no product of this equation alone that lies more than 0.05 eV below this path's."], "states": {"about": "All of these are r²SCAN+rVV10's, unless a key names another method. An atom's number is its place in the cell, and a bonded neighbour is any atom within about 1.3 times the sum of the covalent radii, which at a saddle can be a mere contact. Energies count from the surface before the step, with any arriving gas far away. An imaginary wavenumber is from DFT's curvature along a direction that the optimiser's model gave, so its size is roughly a lower limit. Stiff vibrations are the harmonic ones above 1300 cm⁻¹, of the atoms around the reacting bonds alone. A slab's gap and edges are those of the whole thin slab at its k-points, surface states and underside included, so they aren't the material's own. Those points omit Γ, so they can overstate even the slab's gap, and serve only to compare states. Where a molecule has no bound empty level, its LUMO is a state of its box. The dipole is the whole cell's, and is positive where its positive end is on top. Bader's charges are left out where their basins were doubtful, and on a slab with covalent bonds between like atoms, where their signs can mislead. Hirshfeld's are on another scale, and are usually several times smaller. ", "in_order": [{"state": "the surface before the step", "is": "a minimum", "lengths_Å": {"Si49–Si46": 2.35}, "stiff_vibrations_per_cm": [2145, 2145, 2150], "bonded_neighbours_Å": {"Si46": "Si49 2.35, Si28 2.35, Si37 2.35, Si39 2.35", "Si49": "H73 1.49, Si56 2.34, Si58 2.34, Si46 2.35"}, "hirshfeld_charges_e": {"Si46": 0.0, "Si49": 0.07}, "gap_eV": {"r²SCAN+rVV10": 2.07, "HSE06-D3(BJ)": 2.51}, "band_edges_from_the_vacuum_eV": {"r²SCAN+rVV10": {"highest_filled": -5.31, "lowest_empty": -3.23}, "HSE06-D3(BJ)": {"highest_filled": -5.54, "lowest_empty": -3.03}}, "dipole_e_Å": 0.0}, {"state": "the arriving gas", "is": "a molecule of HCl", "lengths_Å": {"Cl85–H86": 1.28}, "stiff_vibrations_per_cm": [2979], "bonded_neighbours_Å": {"Cl85": "H86 1.28", "H86": "Cl85 1.28"}, "hirshfeld_charges_e": {"Cl85": -0.11, "H86": 0.11}, "homo_lumo_gap_eV": {"r²SCAN+rVV10": 7.79, "HSE06-D3(BJ)": 8.3}}, {"state": "the path's start", "is": "a minimum", "energy_eV": -0.13, "lengths_Å": {"Si49–Cl85": 4.68, "Si46–H86": 4.64, "Cl85–H86": 1.28, "Si49–Si46": 2.35}, "stiff_vibrations_per_cm": [2104, 2149, 2152, 2856], "bonded_neighbours_Å": {"Si46": "Si49 2.35, Si28 2.35, Si37 2.35, Si39 2.35", "Si49": "H73 1.50, Si56 2.34, Si58 2.34, Si46 2.35", "Cl85": "H86 1.28", "H86": "Cl85 1.28"}, "hirshfeld_charges_e": {"Si46": 0.0, "Si49": 0.07, "Cl85": -0.09, "H86": 0.09}, "gap_eV": {"r²SCAN+rVV10": 2.07, "HSE06-D3(BJ)": 2.51}, "dipole_e_Å": -0.19}, {"state": "the saddle", "is": "a saddle", "energy_eV": 2.03, "lengths_Å": {"Si49–Cl85": 2.83, "Si46–H86": 1.84, "Cl85–H86": 1.72, "Si49–Si46": 2.85}, "angles_deg": {"H86–Cl85–Si49": 36, "Si46–Si49–Cl85": 74, "Cl85–H86–Si46": 146, "Si49–Si46–H86": 36}, "imaginary_wavenumber_per_cm": 815, "stiff_vibrations_per_cm": [2146, 2146, 2184], "bonded_neighbours_Å": {"Si46": "H86 1.84, Si39 2.37, Si37 2.37, Si28 2.40, Si49 2.85", "Si49": "H73 1.48, H86 1.75, Si58 2.32, Si56 2.32, Si46 2.85", "Cl85": "none", "H86": "Si49 1.75, Si46 1.84"}, "hirshfeld_charges_e": {"Si46": 0.06, "Si49": 0.14, "Cl85": -0.14, "H86": -0.02}, "gap_eV": {"r²SCAN+rVV10": 1.85, "HSE06-D3(BJ)": 2.3}, "dipole_e_Å": -0.28}, {"state": "the path's end", "is": "a minimum", "energy_eV": -0.4, "lengths_Å": {"Si49–Cl85": 2.08, "Si46–H86": 1.49, "Cl85–H86": 2.78, "Si49–Si46": 4.0}, "stiff_vibrations_per_cm": [2135, 2136, 2155, 2174], "bonded_neighbours_Å": {"Si46": "H86 1.49, Si28 2.34, Si39 2.35, Si37 2.35", "Si49": "H73 1.49, Cl85 2.08, Si58 2.37, Si56 2.37", "Cl85": "Si49 2.08", "H86": "Si46 1.49"}, "hirshfeld_charges_e": {"Si46": 0.05, "Si49": 0.18, "Cl85": -0.08, "H86": -0.09}, "gap_eV": {"r²SCAN+rVV10": 2.11, "HSE06-D3(BJ)": 2.54}, "dipole_e_Å": -0.12}]}, "structures": {"about": "Positions in Å of the reacting groups and the atoms that hold them, with the vacuum along +z. The minima and saddles are r²SCAN+rVV10's. The slab is periodic in its plane, so two bonded atoms may be printed a cell apart.", "the path's start": "Si28 5.77 4.08 11.04; Si37 3.84 1.36 12.96; Si39 7.69 1.36 12.96; Si46 5.77 2.71 12.95; Si49 5.77 4.09 14.85; Si56 3.84 5.43 14.87; Si58 7.69 5.43 14.87; H73 5.77 3.22 16.07; Cl85 5.76 1.26 18.57; H86 5.77 2.03 17.54", "the saddle": "Si28 5.76 4.08 11.12; Si37 3.83 1.33 13.04; Si39 7.70 1.33 13.04; Si46 5.76 2.69 13.07; Si49 5.76 4.53 15.25; Si56 3.73 5.57 14.82; Si58 7.79 5.57 14.82; H73 5.76 4.53 16.74; Cl85 5.76 1.94 16.40; H86 5.76 2.81 14.91", "the path's end": "Si28 5.77 4.07 11.00; Si37 3.84 1.34 12.97; Si39 7.69 1.34 12.97; Si46 5.77 2.68 12.88; Si49 5.77 5.08 16.08; Si56 3.72 5.64 15.01; Si58 7.81 5.64 15.01; H73 5.77 5.91 17.32; Cl85 5.77 3.13 16.79; H86 5.77 3.61 14.04"}, "run_times": ["search for the step's paths with the learned potential PET-MAD and D3(BJ) (86 atoms): 574 s on 16 vCPUs (AMD EPYC).", "starts for a second search with the learned potential PET-MAD and D3(BJ) (86 atoms): 288 s on 8 vCPUs (AMD EPYC).", "searches for saddles and their ends with a learned potential, and not DFT (86 atoms): 24 s on one shared H100.", "single points on a second search's paths with the learned potential PET-MAD and D3(BJ) (86 atoms): 32 s on 4 vCPUs (AMD EPYC).", "search for the lowest product with the learned potential PET-MAD and D3(BJ) (86 atoms): 211 s on 16 vCPUs (Intel Xeon).", "first guesses at the step's saddles with the learned potential PET-MAD and D3(BJ) (86 atoms): 273 s on 16 vCPUs (AMD EPYC).", "relaxations with a learned potential, and not DFT (86 atoms): 44 s on one shared H100.", "checks of the proposed structures with the learned potential PET-MAD and D3(BJ) (86 atoms): 24 s on 8 vCPUs (AMD EPYC).", "single points of a molecule or a capped cluster in HSE06-D3(BJ), ωB97M-V, r²SCAN+rVV10, in a triple-zeta basis, in PySCF, 5 runs (2 to 25 atoms): 6 to 321 s each on 8 vCPUs (AMD EPYC).", "CCSD(T) of a molecule or a capped cluster in a triple-zeta basis, with MP2 in a quadruple-zeta one, in PySCF, 4 runs (23 to 25 atoms): 531 to 1,396 s each on 16 vCPUs (AMD EPYC, Intel Xeon).", "CCSD(T) of a molecule or a capped cluster in a triple-zeta basis, with MP2 in a quadruple-zeta one, in PySCF (2 atoms): 8 s on 8 vCPUs (AMD EPYC)."]}